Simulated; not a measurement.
{"formula": "MnAu", "space_group": "P4/mmm", "property": "optical response and colour of a metal", "method": {"name": "r²SCAN", "program": "dft", "known_error": "In our tests on 21 metals, its reflectance near 633 nm missed the measured one by 4 percentage points in the median, but by 19 to 28 in copper, TiN and AuAl₂, and in an earlier test by 38 in VN."}, "notes": ["The spectrum is that of independent particles, without local fields or spin–orbit coupling. The free electrons' damping isn't calculated, but taken as 0.1 eV. The transitions between bands are smeared by 0.1 eV, and their lifetimes, which would smooth peaks and dips, are left out.", "A reflectance is a flat surface's at normal incidence, and the colour is that of its mirror reflection in daylight. They and ε are means over polarisations. The film is free-standing and has that mean ε, and the sunlight is AM1.5G. The sphere is far smaller than the wavelength, and a value for a range is a mean over photon energy. The dip is the lowest clear local minimum from 390 to 750 nm, and its place is only rough.", "r²SCAN puts the filled d bands of Au too high, so any transitions from them begin too low, in a true metal by some tenths of an eV. These are the figures of the magnetic order that is given, and can change much with that order. The plasma energy and colour can be far off if the moments are false.", "The lowest plasmon is taken as the first energy at which ε₁ rises through zero with an ε₂ under 2, or under 5 if that zero is sharp.", "The remaining notes are on the crystal's structure and ground state.", "r²SCAN can give a metal moments that are too large, or that the real one lacks, and can choose the wrong order.", "r²SCAN's large moments on Mn made several metals' volumes over 5% too large in our tests."], "values": {"unscreened_plasma_energy_of_free_electrons_eV": 5.89, "least_unscreened_plasma_energy_over_polarisations_eV": 5.77, "polarisation_of_plasmon_and_onset": "none, as they are those of the mean ε", "lowest_plasmon_eV": null, "interband_onset_eV": null, "reflectance_percent": {"450 nm": 43, "550 nm": 46, "633 nm": 49, "650 nm": 49}, "permittivity_at_633_nm": {"ε1": -1.2, "ε2": 12}, "dip_in_reflectance": {"wavelength_nm": 480, "reflectance_percent": 42}, "interband_ε2": {"0.5 eV": 39, "0.75 eV": 46, "1 eV": 33, "1.25 eV": 17, "1.5 eV": 12, "2 eV": 12, "3 eV": 15, "5 eV": 6.2}, "plasmonic_quality_−ε1/ε2_at_633_nm": 0.1, "colour_CIELAB": {"L*": 74, "a*": 1, "b*": 4, "C*": 4}, "sunlight_absorbed_by_an_opaque_piece_percent": 39, "daylight_through_a_10_nm_film_percent": 35, "width_of_hyperbolic_range_eV": 0.0, "absorption_of_a_small_sphere_in_water_um2_per_um3": {"400 to 700 nm": 18, "700 to 1350 nm": 6.7}, "mean_interband_ε2_from_800_to_2500_nm": 31}, "structure": {"cell": {"a": 3.283, "c": 3.052}, "sites": [["Mn", "1a", 0, 0, 0], ["Au", "1d", 0.5, 0.5, 0.5]], "relaxed_in": "r²SCAN", "starting_structure": "a calculated one from the Materials Project"}, "ground_state": {"method": "r²SCAN", "program": "dft", "energy_above_hull_meV_per_atom": 0, "magnetic_order": "antiferromagnetic"}, "notes_on_the_results": {"notes": ["The free electrons' plasma energy is 5.89 eV (5.8 across c and 6.1 along c). The mean ε₁ first rises through zero at 2.25 eV, but with an ε₂ of 12 that is too damped to count as a plasmon. The mean ε has no plasmon up to 24 eV. By axis, the lowest plasmons are: none under 8 eV (a zero at 1.83 eV is too damped) across c and 5.63 eV (a zero at 4.61 eV is too damped) along c.", "Up to 8 eV, the mean ε₂ of the transitions between bands has local peaks of 47 at 0.7 eV, 16 at 3.1 eV and 5.5 at 6.3 eV. It is already over 1 at 0.3 eV, the lowest energy that is looked at, so no onset is given.", "At 633 nm, by axis, ε is 1.6 + 12i across c and −6.9 + 11i along c. Depending on the polarisation, it reflects 43% across c and 60% along c, a contrast of 17 points.", "The absorption of a small sphere of it in water has no strong, clear peak between 0.5 and 5 eV, but rises to 86 μm² per μm³ by 5 eV. The sphere's plasmon needs ε₁ near −3.5 and a small ε₂.", "From 1.83 eV to 3.25 eV, ε₁ is negative for one polarisation and positive for another, and that is the widest of several such stretches. But to count as hyperbolic it has to be larger in size than ε₂ in both, and no such range is 0.05 eV wide. Within that stretch it comes nearest at 2.47 eV, where ε is 3.3 + 12i across c and −2.5 + 9.2i along c.", "The remaining notes are on the crystal's structure and ground state.", "The crystal's relaxation began in space group Pm-3m with 2 atoms in the primitive cell, and didn't keep that symmetry."]}, "run_times": {"this_property": ["r²SCAN single point with independent-particle optics (4 atoms, 3,150 k-points, 31 empty bands, spin-polarised): 7.2 min on 4 vCPUs (AMD EPYC)."]}}